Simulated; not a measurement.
{"formula": "ScPd14Cu", "space_group": "P4/mmm", "property": "Bader charges", "method": {"name": "r²SCAN, with Bader's analysis of the density", "program": "our DFT code", "known_error": "In our tests on over 100 crystals, our DFT code's and VASP's mean charges of an element differed by 0.01 e in the median, and by about 0.3 e at most, in perchlorates, where our DFT code's match a calculation with all the electrons."}, "notes": ["Sites are numbered by element in the order of the structure's list, and are given only where an element's atoms differ by 0.05 e or more.", "A Bader charge is not an oxidation state: in a salt it's usually smaller, and in an alloy it also counts how the atoms share the space.", "Our own script averages the atoms' charges, and gives any maximum of the density on a bond between two like atoms of a non-metal or metalloid to those atoms.", "Electrons between the atoms, as in an electride, count as an atom's unless the density has a maximum there."], "values": {"mean_charges_e": {"Sc": 1.65, "Pd": -0.14, "Cu": 0.31}, "charges_of_unlike_sites_e": {"Pd1": -0.01, "Pd2": -0.03, "Pd3": -0.04, "Pd4": -0.27, "Pd5": -0.16}, "mean_basin_volumes_Å3": {"Sc": 9.4, "Pd": 15.6, "Cu": 11.4}}, "structure": {"cell": {"a": 5.519, "c": 7.839}, "sites": [["Sc", "1a", 0, 0, 0], ["Pd", "1b", 0, 0, 0.5], ["Pd", "1d", 0.5, 0.5, 0.5], ["Pd", "2e", 0, 0.5, 0.5], ["Pd", "2f", 0, 0.5, 0], ["Pd", "8r", 0.2515, 0.2515, 0.2461], ["Cu", "1c", 0.5, 0.5, 0]], "relaxed_in": "r²SCAN", "starting_structure": "a calculated one from the Alexandria database"}, "ground_state": {"method": "r²SCAN", "program": "our DFT code", "energy_above_hull_meV_per_atom": 14, "magnetic_order": "none"}, "run_times": {"this_property": ["Our DFT code, r²SCAN single point with Bader charges (16 atoms, 864 k-points): 58 s on 16 vCPUs (Intel Xeon)."]}}